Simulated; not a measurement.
{"material": "amorphous SiO₂/largely crystalline HfO₂ with an oxide layer of Li, at 10.9×10¹⁴ cations/cm²", "family": "thinner and thicker dipole layers between amorphous silica and largely crystalline hafnia", "design": {"dopant": "Li", "codopant": null, "share": 50, "cations": 12}, "added_cations_1e14_per_cm2": {"Li": 10.88}, "method": "Learned potentials made this structure. NEP89 quenched the two films, and PET-MAD relaxed them, and then, with every mass set to 25 u, melted the middle of the stack at 5000 K, held it at 3200 K for 4.5 ps, cooled it to 1400 K in 9 ps and then to 100 K, and relaxed it. r²SCAN at 500 eV (PAW, Γ point, dipole correction) then relaxed it for up to 12 steps, towards 0.12 eV/Å. Atoms tagged 0 stayed where the potentials put them, and those tagged 2 moved as one body. The undoped stacks' and crystalline oxides' values were calculated beforehand in the DFT code, with the same PAW files. A threshold shift is the vacuum step of a blank, which is the same stack with a layer of HfO₂, less this stack's. The blank's layer has as many cations as this one. What HSE06 adds to the blank is taken from a blank with eight. No cell was tested for whether bonds still join the silica to the hafnia.", "check_against_measurements": "At this dose the method failed its check. With La, Al and Y, mean shifts from the blank were 0.37 V off, where predicting no shift gives 0.29, though the three came out in the measured order. From the stack with no layer, which wasn't the check's zero, they were 0.20 V off. The measured values were interpolated or scaled from other doses, and the other elements and quantities are unchecked at this one. No measured shift was compared for Li.", "limits": "There is no silicon channel, gate metal or fixed charge, and the layer was put at the interface by hand. The potentials have no explicit long-range electrostatics. PET-MAD's energies favour large dipoles more than r²SCAN's do, so it probably exaggerates differences between layers. The slab's free faces can set its gap. The melt's height is fixed by an assumed volume for each oxide, which the added thickness mostly repeats.", "note": "This is one small glass. Its step scatters from glass to glass by 0.6 to 1.2 V, depending on the layer, so only the mean of many is a prediction. A state's shares are as the DFT code divides it among the atoms, and another division would give other shares.", "zero_of_the_shifts": "The blank only adds HfO₂ to HfO₂, which should shift nothing, yet its vacuum step lies 0.41 ± 0.05 V from that of the stack with no layer, for an unknown cause. So the zero of these shifts is unsure by about that much, and those from the blank were mostly more negative than the measured ones.", "threshold_shift_of_all_cells_V": {"mean": -1.073, "standard_error": 0.085, "cells": 125, "mean_from_the_stack_with_no_layer": -0.671}, "r2SCAN": {"vacuum_step_hafnia_less_silica_eV": -1.209, "slab_gap_eV": 3.845, "highest_filled_state_shares": {"Si": 0.03, "O": 0.94, "Hf": 0.0, "Li": 0.03}, "lowest_empty_state_shares": {"Si": 0.0, "O": 0.4, "Hf": 0.6, "Li": 0.0}, "threshold_shift_V": -0.478, "largest_force_left_eV_per_angstrom": 0.109, "dopants": {"Li": {"effective_coordination_number": 3.08, "oxygen_bond_angstrom": 1.954, "share_of_its_oxygens_on_Si": 0.69, "share_of_its_oxygens_on_Hf": 0.62}}, "Si_O_Si_bridges": 39, "oxygens_on_one_Si": 19, "O_O_bonds": 0}, "structure_from_the_learned_potentials": {"cell_angstrom": [10.5, 10.5, 28.0], "elements": "Si O Si O O O O O O Si O O O O Si Si O Si O Si O O O O Si O Si Si O O Si O O Si Si Si O O O Si O Si O O O Si Si Si Si O O O O O O O O O O O Si Si O O Si O O Si O O O O Hf O O O O O O O O O O O Hf Hf Hf O Hf O O O O O Hf Hf O O Hf O Hf O O O Hf O O O O Hf Hf O O Hf O O O O Hf Hf O O Hf Hf O O Hf O O Hf O O O Hf Hf O O O Hf O Hf O Hf O Li Li O O Li O Li Li Li Li O Li Li Li Li Li O O", "tags": "111010101100101011100001100001100000100110101101111001101110001000011100111121222112111212221112212122221211222122212111211211122111122112212222111111111111111111", "positions_angstrom": [[7.051, 7.704, 10.329], [0.302, 0.841, 10.511], [6.094, 6.898, 15.418], [9.895, 1.526, 6.225], [7.397, 0.534, 10.009], [2.95, 8.216, 5.503], [6.473, 5.577, 14.49], [3.954, 6.67, 8.928], [8.879, 1.994, 11.646], [9.988, 0.806, 11.954], [7.539, 0.433, 5.457], [5.524, 9.154, 5.428], [1.56, 7.894, 12.068], [8.316, 4.594, 7.869], [7.001, 4.039, 14.967], [4.426, 3.384, 8.751], [3.82, 3.219, 12.511], [7.192, 4.641, 9.059], [2.064, 2.631, 10.423], [0.412, 2.685, 6.768], [1.203, 8.597, 7.414], [1.874, 0.763, 8.392], [1.94, 2.366, 6.352], [7.088, 6.135, 9.727], [1.811, 3.616, 14.259], [10.326, 4.081, 6.203], [7.068, 9.426, 5.898], [8.041, 10.284, 8.498], [0.317, 2.795, 8.397], [5.517, 8.429, 10.076], [2.108, 0.694, 15.342], [9.375, 7.399, 7.448], [2.1, 6.208, 6.997], [9.219, 7.242, 5.831], [4.06, 9.236, 6.158], [2.875, 1.327, 7.202], [0.101, 1.467, 13.303], [3.12, 4.274, 8.422], [8.546, 5.795, 5.506], [7.469, 1.951, 10.844], [8.332, 3.347, 14.333], [1.636, 7.568, 6.224], [5.675, 3.146, 14.585], [5.764, 4.244, 8.398], [7.446, 3.437, 10.155], [3.451, 2.296, 11.243], [8.265, 1.59, 6.334], [4.198, 8.225, 9.154], [1.612, 7.72, 10.501], [4.609, 2.774, 10.207], [8.069, 8.706, 9.566], [0.289, 7.352, 5.298], [3.415, 0.221, 6.159], [1.149, 3.987, 12.852], [2.863, 8.665, 9.976], [9.588, 9.929, 8.162], [0.576, 3.589, 15.368], [3.706, 0.797, 11.824], [7.427, 7.845, 11.862], [7.849, 1.303, 7.912], [10.303, 8.498, 8.212], [2.657, 5.803, 8.472], [1.739, 6.127, 9.839], [7.112, 9.356, 7.53], [8.732, 4.411, 6.325], [4.313, 8.902, 7.709], [8.168, 8.371, 5.297], [1.07, 1.739, 9.427], [2.613, 2.042, 14.532], [0.208, 8.148, 9.765], [4.19, 2.051, 7.848], [7.878, 3.098, 5.832], [4.394, 9.496, 15.953], [7.183, 4.127, 16.551], [2.224, 6.288, 16.837], [7.36, 2.96, 18.809], [0.754, 4.197, 22.702], [4.231, 0.606, 19.127], [4.256, 4.197, 22.702], [0.755, 9.446, 22.703], [9.507, 1.788, 20.693], [5.924, 6.297, 16.949], [3.039, 0.547, 16.739], [7.755, 9.445, 22.702], [7.946, 9.714, 16.455], [6.085, 4.458, 18.227], [5.964, 7.462, 18.647], [4.257, 9.445, 22.702], [2.549, 7.167, 18.543], [6.006, 9.763, 20.883], [6.004, 1.79, 20.693], [9.507, 9.762, 20.882], [2.262, 3.362, 17.684], [4.246, 8.346, 17.896], [0.844, 4.775, 17.147], [2.505, 8.295, 22.273], [4.252, 7.005, 22.64], [0.909, 5.838, 19.048], [9.506, 3.046, 22.275], [2.556, 9.792, 14.645], [4.256, 5.63, 21.172], [7.758, 4.196, 22.703], [7.758, 7.004, 22.643], [4.257, 1.756, 22.65], [9.718, 7.537, 18.343], [2.505, 4.514, 20.884], [4.487, 5.794, 19.043], [4.62, 7.579, 15.103], [9.507, 4.51, 20.88], [6.006, 3.045, 22.276], [9.507, 8.294, 22.274], [7.774, 0.437, 19.116], [0.756, 7.004, 22.647], [4.257, 0.383, 21.177], [2.5, 7.041, 20.689], [7.472, 5.764, 19.043], [0.757, 1.755, 22.648], [5.963, 10.396, 16.988], [4.978, 1.67, 13.416], [9.217, 1.96, 18.634], [2.508, 1.793, 20.695], [1.07, 8.445, 18.542], [9.477, 1.689, 15.033], [2.506, 3.047, 22.277], [9.768, 6.134, 17.005], [4.882, 2.876, 17.823], [2.557, 1.663, 18.526], [6.007, 4.513, 20.885], [6.007, 7.038, 20.691], [6.023, 1.319, 18.517], [9.947, 3.603, 17.979], [0.617, 0.781, 15.896], [8.631, 1.244, 16.847], [7.757, 0.38, 21.175], [0.755, 5.632, 21.173], [0.71, 0.928, 18.895], [9.684, 8.984, 16.932], [7.756, 1.754, 22.645], [0.757, 0.383, 21.176], [6.358, 1.636, 12.009], [7.758, 5.63, 21.173], [9.509, 7.038, 20.691], [6.006, 8.295, 22.273], [2.507, 9.766, 20.886], [1.607, 4.558, 11.219], [7.939, 9.11, 13.254], [8.41, 0.056, 14.65], [2.999, 4.583, 14.799], [0.606, 9.988, 17.479], [9.634, 9.788, 12.256], [9.801, 3.472, 12.86], [8.612, 4.84, 17.609], [2.983, 9.56, 12.679], [3.678, 3.509, 16.338], [7.67, 8.314, 18.241], [4.502, 4.521, 13.701], [5.837, 10.311, 10.874], [9.22, 8.563, 11.013], [0.447, 8.822, 13.211], [3.084, 6.38, 15.254], [5.108, 10.492, 14.395], [7.112, 8.151, 15.368]]}, "structure_after_r2SCAN": {"cell_angstrom": [10.5, 10.5, 28.0], "elements": "Si O Si O O O O O O Si O O O O Si Si O Si O Si O O O O Si O Si Si O O Si O O Si Si Si O O O Si O Si O O O Si Si Si Si O O O O O O O O O O O Si Si O O Si O O Si O O O O Hf O O O O O O O O O O O Hf Hf Hf O Hf O O O O O Hf Hf O O Hf O Hf O O O Hf O O O O Hf Hf O O Hf O O O O Hf Hf O O Hf Hf O O Hf O O Hf O O O Hf Hf O O O Hf O Hf O Hf O Li Li O O Li O Li Li Li Li O Li Li Li Li Li O O", "tags": "111010101100101011100001100001100000100110101101111001101110001000011100111121222112111212221112212122221211222122212111211211122111122112212222111111111111111111", "positions_angstrom": [[7.044, 7.689, 10.314], [0.287, 0.82, 10.487], [6.048, 6.861, 15.34], [9.895, 1.526, 6.225], [7.363, 0.512, 9.989], [2.95, 8.216, 5.503], [6.444, 5.546, 14.411], [3.954, 6.67, 8.928], [8.851, 1.943, 11.619], [9.971, 0.771, 11.924], [7.539, 0.433, 5.457], [5.524, 9.154, 5.428], [1.555, 7.861, 12.051], [8.316, 4.594, 7.869], [6.972, 4.013, 14.89], [4.426, 3.384, 8.751], [3.774, 3.204, 12.491], [7.191, 4.632, 9.059], [2.045, 2.626, 10.405], [0.412, 2.685, 6.768], [1.203, 8.597, 7.414], [1.874, 0.763, 8.392], [1.94, 2.366, 6.352], [7.085, 6.122, 9.721], [1.787, 3.569, 14.209], [10.326, 4.081, 6.203], [7.068, 9.426, 5.898], [8.041, 10.284, 8.498], [0.317, 2.795, 8.397], [5.511, 8.418, 10.071], [2.052, 0.637, 15.273], [9.375, 7.399, 7.448], [2.1, 6.208, 6.997], [9.219, 7.242, 5.831], [4.06, 9.236, 6.158], [2.875, 1.327, 7.202], [0.083, 1.45, 13.259], [3.12, 4.274, 8.422], [8.546, 5.795, 5.506], [7.44, 1.928, 10.829], [8.31, 3.336, 14.264], [1.636, 7.568, 6.224], [5.653, 3.117, 14.509], [5.764, 4.244, 8.398], [7.443, 3.422, 10.149], [3.426, 2.287, 11.221], [8.265, 1.59, 6.334], [4.193, 8.222, 9.15], [1.606, 7.709, 10.484], [4.594, 2.776, 10.206], [8.065, 8.693, 9.557], [0.289, 7.352, 5.298], [3.415, 0.221, 6.159], [1.122, 3.99, 12.82], [2.85, 8.662, 9.961], [9.588, 9.929, 8.162], [0.544, 3.522, 15.306], [3.672, 0.778, 11.78], [7.42, 7.808, 11.848], [7.849, 1.303, 7.912], [10.303, 8.498, 8.212], [2.657, 5.803, 8.472], [1.73, 6.126, 9.825], [7.112, 9.356, 7.53], [8.732, 4.411, 6.325], [4.313, 8.902, 7.709], [8.168, 8.371, 5.297], [1.058, 1.731, 9.418], [2.588, 1.994, 14.489], [0.201, 8.139, 9.758], [4.19, 2.051, 7.848], [7.878, 3.098, 5.832], [4.337, 9.437, 15.891], [7.127, 4.07, 16.479], [2.147, 6.24, 16.748], [7.289, 2.896, 18.744], [0.687, 4.112, 22.62], [4.167, 0.538, 19.054], [4.189, 4.113, 22.62], [0.688, 9.362, 22.621], [9.44, 1.703, 20.611], [5.88, 6.256, 16.866], [2.977, 0.476, 16.668], [7.688, 9.36, 22.62], [7.893, 9.679, 16.404], [6.022, 4.389, 18.147], [5.911, 7.397, 18.57], [4.19, 9.361, 22.621], [2.486, 7.095, 18.459], [5.939, 9.678, 20.801], [5.937, 1.705, 20.611], [9.44, 9.678, 20.8], [2.193, 3.298, 17.633], [4.181, 8.278, 17.827], [0.784, 4.712, 17.064], [2.438, 8.211, 22.192], [4.185, 6.921, 22.558], [0.855, 5.75, 18.969], [9.44, 2.961, 22.193], [2.504, 9.746, 14.559], [4.189, 5.546, 21.09], [7.691, 4.112, 22.621], [7.691, 6.92, 22.561], [4.19, 1.671, 22.568], [9.658, 7.478, 18.266], [2.438, 4.43, 20.802], [4.425, 5.726, 18.963], [4.572, 7.53, 15.022], [9.44, 4.425, 20.798], [5.939, 2.961, 22.194], [9.44, 8.21, 22.192], [7.707, 0.376, 19.028], [0.689, 6.919, 22.565], [4.19, 0.299, 21.095], [2.433, 6.957, 20.607], [7.405, 5.693, 18.958], [0.69, 1.67, 22.567], [5.902, 10.329, 16.93], [4.929, 1.638, 13.39], [9.152, 1.913, 18.562], [2.441, 1.708, 20.613], [1.011, 8.378, 18.476], [9.431, 1.65, 14.976], [2.439, 2.963, 22.196], [9.717, 6.094, 16.918], [4.815, 2.809, 17.732], [2.491, 1.59, 18.452], [5.94, 4.429, 20.803], [5.94, 6.954, 20.609], [5.951, 1.26, 18.444], [9.863, 3.552, 17.879], [0.563, 0.721, 15.823], [8.588, 1.194, 16.778], [7.69, 0.296, 21.094], [0.688, 5.548, 21.091], [0.646, 0.866, 18.812], [9.626, 8.927, 16.856], [7.689, 1.67, 22.563], [0.69, 0.298, 21.094], [6.318, 1.613, 11.981], [7.691, 5.545, 21.092], [9.442, 6.954, 20.609], [5.939, 8.211, 22.191], [2.44, 9.682, 20.804], [1.593, 4.558, 11.193], [7.922, 9.078, 13.235], [8.362, 0.02, 14.592], [2.975, 4.522, 14.77], [0.552, 9.923, 17.408], [9.633, 9.75, 12.235], [9.784, 3.466, 12.814], [8.551, 4.804, 17.513], [2.905, 9.548, 12.584], [3.615, 3.437, 16.291], [7.617, 8.251, 18.179], [4.475, 4.51, 13.648], [5.817, 10.284, 10.873], [9.211, 8.515, 11.01], [0.423, 8.754, 13.211], [3.032, 6.332, 15.18], [5.07, 10.47, 14.366], [7.06, 8.118, 15.305]]}, "run_times": ["melt and quench of 2 cells with the learned potential PET-MAD, 64 runs (162 atoms): 2,382 to 5,534 s each on 4 vCPUs (AMD EPYC, Intel Xeon).", "r²SCAN relaxation, 125 runs (162 atoms): 84 to 815 s each on 16 vCPUs (AMD EPYC, Intel Xeon).", "HSE06 single point, 4 runs (162 atoms): 413 to 590 s each on 16 vCPUs (AMD EPYC)."]}